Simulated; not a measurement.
{"formula": "Ce7PtBr12", "space_group": "R-3", "property": "a calculation that gave no result", "of": {"calculation": "relaxation and ground state"}, "method": {"name": "r²SCAN+U (U = 1 eV on Ce)", "program": "dft"}, "structure": {"cell": {"a": 15.482, "c": 10.167}, "sites": [["Ce", "3a", 0, 0, 0], ["Ce", "18f", 0.042, 0.1663, 0.3355], ["Pt", "3b", 0, 0, 0.5], ["Br", "18f", 0.0274, 0.5856, 0.1605], ["Br", "18f", 0.047, 0.1829, 0.8426]], "relaxed_in": null, "starting_structure": "a calculated one from the Alexandria database"}, "notes_on_the_results": {"notes": ["It was stopped before it finished."]}, "run_times": {"relaxation_and_ground_state": ["The learned potential PET-MAD, first guess at the structure, which DFT may not use (20 atoms): 17 s on 4 vCPUs (AMD EPYC).", "r²SCAN+U single point, with its SCF unconverged, 2 runs (20 atoms, 3×3×3 k-mesh, spin-polarised): 2.0 to 6.5 min each on 16 vCPUs.", "r²SCAN+U single point, with its SCF unconverged (20 atoms, 3×3×3 k-mesh, light settings): 15 min on 4 vCPUs (Intel Xeon).", "r²SCAN+U single point, 27 runs: from 39 s (20 atoms, 3×3×3 k-mesh, spin-polarised, light settings) to 61 min (40 atoms, 16 k-points, spin-polarised, light settings) on 16 vCPUs, summing to 6.5 h.", "r²SCAN+U search for the lowest filling of the orbitals (20 atoms, 4 k-points, spin-polarised, light settings): 13 min on 4 vCPUs (Intel Xeon).", "r²SCAN+U relaxation, 2 runs (20 atoms, spin-polarised): 5.0 min (4×4×4 k-mesh, 8 steps) and 69 min (162 k-points, 6 steps) on 16 vCPUs.", "r²SCAN+U relaxation, 3 runs (spin-polarised): from 29 min (20 atoms, 4×4×4 k-mesh, 8 steps) to 1.9 h (40 atoms, 81 k-points, 9 steps) on 32 vCPUs (Intel Xeon), summing to 2.9 h.", "r²SCAN+U relaxation, with its SCF unconverged, 3 runs (20 atoms, spin-polarised): from 6.0 min (4×4×4 k-mesh) to 66 min (162 k-points) on 16 vCPUs (Intel Xeon), summing to 82 min.", "r²SCAN+U relaxation, out of memory, 2 runs (spin-polarised): 5 s (20 atoms, 162 k-points) and 10 s (40 atoms, 81 k-points) on 32 vCPUs (Intel Xeon).", "r²SCAN+U relaxation, unfinished (20 atoms, 162 k-points, spin-polarised): 5.0 h on 16 vCPUs (Intel Xeon).", "r²SCAN+U relaxation, stopped by an error (40 atoms, 81 k-points, spin-polarised): 31 min on 32 vCPUs (Intel Xeon).", "Together these used 339 vCPU-hours."]}}